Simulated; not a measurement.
{"formula": "BaAu2Ga2Sn", "space_group": "P-3m1", "property": "electric field gradients and quadrupole couplings", "method": {"name": "r²SCAN", "program": "dft", "known_error": "These runs use's own PAW data, which differ from the ground state's."}, "notes": ["The gradients are for atoms at rest. Vzz is the tensor's principal value of largest size. A coupling is the size of eQVzz/h, for the isotope's tabulated quadrupole moment Q (Stone, IAEA, INDC(NDS)-0833, 2021).", "Spin–orbit coupling is left out, which can move the gradients at and beside Au and Sn. In our tests it moved some heavy elements' by next to nothing, and Bi's in Bi₂Se₃ by over half."], "caution": "Some of these results are doubtful; see the notes after them.", "values": {"sites": {"Ba": {"Vzz_1e21_V_per_m2": -1.32, "asymmetry": 0.0, "isotope": "137Ba", "quadrupole_coupling_size_MHz": 7.51, "highest_NQR_line_MHz": 3.75}, "Au": {"Vzz_1e21_V_per_m2": 12.6, "asymmetry": 0.0, "Vzz_axis": "along c", "isotope": "197Au", "quadrupole_coupling_size_MHz": 166, "highest_NQR_line_MHz": 83.2}, "Ga": {"Vzz_1e21_V_per_m2": 7.24, "asymmetry": 0.0, "isotope": "69Ga", "quadrupole_coupling_size_MHz": 29.9, "highest_NQR_line_MHz": 15.0}, "Sn": {"Vzz_1e21_V_per_m2": -2.8, "asymmetry": 0.0}}}, "structure": {"cell": {"a": 4.526, "c": 8.094}, "sites": [["Ba", "1a", 0, 0, 0], ["Au", "2d", "1/3", "2/3", 0.318], ["Ga", "2d", "1/3", "2/3", 0.7294], ["Sn", "1b", 0, 0, 0.5]], "relaxed_in": "r²SCAN", "starting_structure": "a calculated one from the Alexandria database"}, "ground_state": {"method": "r²SCAN", "program": "dft", "energy_above_hull_meV_per_atom": 120, "magnetic_order": "none"}, "notes_on_the_results": {"notes": ["At Au, a coarser mesh of k-points changes the gradient by 6%.", "By Löwdin's projections in the DFT code, Au's d orbitals hold 9.60 electrons, and dxy + dx²−y² − (dxz + dyz)/2 − dz² is −0.07, with z along the axis of Vzz. These counts move charge from anions to cations, so they compare only between sites with like neighbours, and to about 0.03 electron. A positive imbalance makes Vzz more positive, but uneven p orbitals, which aren't counted, often outweigh it.", "The gradient at Au is less sure than the known error says. Those of linear gold(I) were 11 to 38% too small, and those of square-planar gold(III) up to 1.9 mm/s off, most of all where the measured one is near zero.", "At Ba, Ga and Sn, a coarser mesh of k-points may change the gradient by up to a quarter, or by 0.04 × 10²¹ V/m² where it is small."]}, "run_times": {"this_property": ["r²SCAN single point with electric field gradients (6 atoms, 3,240 k-points): 79 s on 4 vCPUs (Intel Xeon).", "r²SCAN single point with electric field gradients on a coarser k-mesh as a check (6 atoms, 1,536 k-points): 44 s on 4 vCPUs (Intel Xeon).", "r²SCAN single point (6 atoms, 726 k-points): 36 s on 4 vCPUs (Intel Xeon).", "Together these used 11 vCPU-minutes."]}}